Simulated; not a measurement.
{"series": "the reactions of one O vacancy (at O206, a vacancy of O) in a stack of Al₂O₃ on GaN(0001), by the reagent", "what_changes": "the reagent", "about": "These values are gathered from the members' own records, and the series may have further members that aren't given here. A pair of members is compared in the methods that have both. The methods disagree on it if two put it in opposite orders, each by more than any stated margin, and it's otherwise too close to tell if one is within that margin. Signs are counted likewise. A percentage is null where the mean size is within the margin. Agreement between methods doesn't show that they're right.", "quantities": [{"quantity": "the barrier from the start, in eV", "methods_and_checks": [{"for": ["H that leaves", "a proton that strips its H"], "about": "Plane-wave PAW DFT, with waves that fade out about a cutoff of 510 eV and end at 561, the one k-point (¼, ¼, ¼) and 0.01 eV of Gaussian smearing. A learned potential proposed each route, and r²SCAN and HSE06 each relaxed its ends and its elastic band, unless a member's note says otherwise. The other hybrids are single points on HSE06's path, and the other functionals on r²SCAN's. Each member has its own lowest route, so the partner atoms can differ, as well as what the series changes. A route has a start and an end. Each is this route's own local minimum, with the reactants or the products side by side, and their lowest form can lie well under it. Against 10 measured activation energies of H₂'s reaction with dangling bonds and of the H's loss, with zero-point terms, HSE06 was 0.35 eV off on average (16% of their size). That missed our marks, but beat predicting no change between like cases. The others' mean misses were: HISS 0.36 eV (17%), r²SCAN 0.39 eV (18%). At the Si and Ge of a channel, its barriers counted from H₂ in the gas were on average 0.33 eV too low (21%), and its energies to free an H atom 0.48 eV too high (18%). Some of the measured barriers count from H₂ dissolved in the oxide, which could move that first error by 0.1 eV (6%) either way. Those are all in Si, SiGe, SiC or SiO₂, and no other material's, passivant's or step's energy was checked. On Al₂O₃ on GaN(0001): The disorder of so small a cell leaves a built-in field of about 0.9 V/nm in the film, in HSE06, which shifts its levels with depth. The Al₂O₃ has partly ordered, following the crystal, with its O in five planes, so it is no true glass, though its band edges are taken as the glass's."}, {"for": ["H₂"], "about": "Plane-wave PAW DFT, with waves that fade out about a cutoff of 510 eV and end at 561, the one k-point (¼, ¼, ¼) and 0.01 eV of Gaussian smearing. A learned potential proposed each route, and r²SCAN and HSE06 each relaxed its ends and its elastic band, unless a member's note says otherwise. The other hybrids are single points on HSE06's path, and the other functionals on r²SCAN's. Each member has its own lowest route, so the partner atoms can differ, as well as what the series changes. A route has a start and an end. Each is this route's own local minimum, with the reactants or the products side by side, and their lowest form can lie well under it. A site alone was relaxed once from the clean stack's structure, with no search for lower forms. Against 10 measured activation energies of H₂'s reaction with dangling bonds and of the H's loss, with zero-point terms, HSE06 was 0.35 eV off on average (16% of their size). That missed our marks, but beat predicting no change between like cases. The others' mean misses were: HISS 0.36 eV (17%), r²SCAN 0.39 eV (18%). At the Si and Ge of a channel, its barriers counted from H₂ in the gas were on average 0.33 eV too low (21%), and its energies to free an H atom 0.48 eV too high (18%). Some of the measured barriers count from H₂ dissolved in the oxide, which could move that first error by 0.1 eV (6%) either way. Those are all in Si, SiGe, SiC or SiO₂, and no other material's, passivant's or step's energy was checked. On Al₂O₃ on GaN(0001): The disorder of so small a cell leaves a built-in field of about 0.9 V/nm in the film, in HSE06, which shifts its levels with depth. The Al₂O₃ has partly ordered, following the crystal, with its O in five planes, so it is no true glass, though its band edges are taken as the glass's."}], "members": [{"member": "H that leaves", "note": "The step is H in the O vacancy → the vacancy + H on a nearby anion, in a cell of charge +1.", "HSE06": 2.1, "HISS": 2.34, "r²SCAN": 2.15}, {"member": "H₂", "note": "The step is the O vacancy + H₂ → 2 H on its cations. In r²SCAN another route's start, with the reactants placed otherwise, lies 0.15 eV under this one's, so the barrier from there is that much higher.", "HSE06": 0.21, "HISS": 0.3, "r²SCAN": 0.09, "r²SCAN+rVV10": 0.09, "RPBE": 0.07}, {"member": "a proton that strips its H", "note": "The step is H in the O vacancy + H on a nearby anion → the vacancy + H₂, in a cell of charge +2.", "HSE06": 0.26, "HISS": 0.31, "r²SCAN": 0.16}], "agreement": {"margin": 0.05, "all methods": {"on_each_member's_sign": {"agree": 3, "disagree": 0}, "on_each_pair's_order": {"agree": 2, "disagree": 0, "too_close_to_tell": 1}}, "HISS against HSE06": {"on_each_member's_sign": {"agree": 3, "disagree": 0}, "on_each_pair's_order": {"agree": 2, "disagree": 0, "too_close_to_tell": 1}, "mean_difference": 0.127, "mean_absolute_difference_as_percent_of_the_mean_size": 14.8, "mean_absolute_difference_in_changes_between_members_as_percent_of_their_mean_size": 10.1}, "r²SCAN against HSE06": {"on_each_member's_sign": {"agree": 3, "disagree": 0}, "on_each_pair's_order": {"agree": 2, "disagree": 0, "too_close_to_tell": 1}, "mean_difference": -0.0567, "mean_absolute_difference_as_percent_of_the_mean_size": 10.5, "mean_absolute_difference_in_changes_between_members_as_percent_of_their_mean_size": 9.0}}}, {"quantity": "the reverse barrier, in eV", "methods_and_checks": [{"for": ["H that leaves", "a proton that strips its H"], "about": "Plane-wave PAW DFT, with waves that fade out about a cutoff of 510 eV and end at 561, the one k-point (¼, ¼, ¼) and 0.01 eV of Gaussian smearing. A learned potential proposed each route, and r²SCAN and HSE06 each relaxed its ends and its elastic band, unless a member's note says otherwise. The other hybrids are single points on HSE06's path, and the other functionals on r²SCAN's. Each member has its own lowest route, so the partner atoms can differ, as well as what the series changes. A route has a start and an end. Each is this route's own local minimum, with the reactants or the products side by side, and their lowest form can lie well under it. Against 10 measured activation energies of H₂'s reaction with dangling bonds and of the H's loss, with zero-point terms, HSE06 was 0.35 eV off on average (16% of their size). That missed our marks, but beat predicting no change between like cases. The others' mean misses were: HISS 0.36 eV (17%), r²SCAN 0.39 eV (18%). At the Si and Ge of a channel, its barriers counted from H₂ in the gas were on average 0.33 eV too low (21%), and its energies to free an H atom 0.48 eV too high (18%). Some of the measured barriers count from H₂ dissolved in the oxide, which could move that first error by 0.1 eV (6%) either way. Those are all in Si, SiGe, SiC or SiO₂, and no other material's, passivant's or step's energy was checked. On Al₂O₃ on GaN(0001): The disorder of so small a cell leaves a built-in field of about 0.9 V/nm in the film, in HSE06, which shifts its levels with depth. The Al₂O₃ has partly ordered, following the crystal, with its O in five planes, so it is no true glass, though its band edges are taken as the glass's."}, {"for": ["H₂"], "about": "Plane-wave PAW DFT, with waves that fade out about a cutoff of 510 eV and end at 561, the one k-point (¼, ¼, ¼) and 0.01 eV of Gaussian smearing. A learned potential proposed each route, and r²SCAN and HSE06 each relaxed its ends and its elastic band, unless a member's note says otherwise. The other hybrids are single points on HSE06's path, and the other functionals on r²SCAN's. Each member has its own lowest route, so the partner atoms can differ, as well as what the series changes. A route has a start and an end. Each is this route's own local minimum, with the reactants or the products side by side, and their lowest form can lie well under it. A site alone was relaxed once from the clean stack's structure, with no search for lower forms. Against 10 measured activation energies of H₂'s reaction with dangling bonds and of the H's loss, with zero-point terms, HSE06 was 0.35 eV off on average (16% of their size). That missed our marks, but beat predicting no change between like cases. The others' mean misses were: HISS 0.36 eV (17%), r²SCAN 0.39 eV (18%). At the Si and Ge of a channel, its barriers counted from H₂ in the gas were on average 0.33 eV too low (21%), and its energies to free an H atom 0.48 eV too high (18%). Some of the measured barriers count from H₂ dissolved in the oxide, which could move that first error by 0.1 eV (6%) either way. Those are all in Si, SiGe, SiC or SiO₂, and no other material's, passivant's or step's energy was checked. On Al₂O₃ on GaN(0001): The disorder of so small a cell leaves a built-in field of about 0.9 V/nm in the film, in HSE06, which shifts its levels with depth. The Al₂O₃ has partly ordered, following the crystal, with its O in five planes, so it is no true glass, though its band edges are taken as the glass's."}], "members": [{"member": "H that leaves", "note": "The step is H in the O vacancy → the vacancy + H on a nearby anion, in a cell of charge +1.", "HSE06": 0.64, "HISS": 0.79, "r²SCAN": 0.48}, {"member": "H₂", "note": "The step is the O vacancy + H₂ → 2 H on its cations. In r²SCAN another route's start, with the reactants placed otherwise, lies 0.15 eV under this one's, so the barrier from there is that much higher.", "HSE06": 1.69, "HISS": 1.82, "r²SCAN": 1.76, "r²SCAN+rVV10": 1.76, "RPBE": 1.85}, {"member": "a proton that strips its H", "note": "The step is H in the O vacancy + H on a nearby anion → the vacancy + H₂, in a cell of charge +2.", "HSE06": 0.67, "HISS": 0.86, "r²SCAN": 0.61}], "agreement": {"margin": 0.05, "all methods": {"on_each_member's_sign": {"agree": 3, "disagree": 0}, "on_each_pair's_order": {"agree": 2, "disagree": 0, "too_close_to_tell": 1}}, "HISS against HSE06": {"on_each_member's_sign": {"agree": 3, "disagree": 0}, "on_each_pair's_order": {"agree": 2, "disagree": 0, "too_close_to_tell": 1}, "mean_difference": 0.157, "mean_absolute_difference_as_percent_of_the_mean_size": 15.7, "mean_absolute_difference_in_changes_between_members_as_percent_of_their_mean_size": 5.7}, "r²SCAN against HSE06": {"on_each_member's_sign": {"agree": 3, "disagree": 0}, "on_each_pair's_order": {"agree": 2, "disagree": 0, "too_close_to_tell": 1}, "mean_difference": -0.05, "mean_absolute_difference_as_percent_of_the_mean_size": 9.7, "mean_absolute_difference_in_changes_between_members_as_percent_of_their_mean_size": 21.9}}}, {"quantity": "the reaction energy, in eV", "methods_and_checks": [{"for": ["H that leaves", "a proton that strips its H"], "about": "Plane-wave PAW DFT, with waves that fade out about a cutoff of 510 eV and end at 561, the one k-point (¼, ¼, ¼) and 0.01 eV of Gaussian smearing. A learned potential proposed each route, and r²SCAN and HSE06 each relaxed its ends and its elastic band, unless a member's note says otherwise. The other hybrids are single points on HSE06's path, and the other functionals on r²SCAN's. Each member has its own lowest route, so the partner atoms can differ, as well as what the series changes. A route has a start and an end. Each is this route's own local minimum, with the reactants or the products side by side, and their lowest form can lie well under it. Against 10 measured activation energies of H₂'s reaction with dangling bonds and of the H's loss, with zero-point terms, HSE06 was 0.35 eV off on average (16% of their size). That missed our marks, but beat predicting no change between like cases. The others' mean misses were: HISS 0.36 eV (17%), r²SCAN 0.39 eV (18%). At the Si and Ge of a channel, its barriers counted from H₂ in the gas were on average 0.33 eV too low (21%), and its energies to free an H atom 0.48 eV too high (18%). Some of the measured barriers count from H₂ dissolved in the oxide, which could move that first error by 0.1 eV (6%) either way. Those are all in Si, SiGe, SiC or SiO₂, and no other material's, passivant's or step's energy was checked. On Al₂O₃ on GaN(0001): The disorder of so small a cell leaves a built-in field of about 0.9 V/nm in the film, in HSE06, which shifts its levels with depth. The Al₂O₃ has partly ordered, following the crystal, with its O in five planes, so it is no true glass, though its band edges are taken as the glass's."}, {"for": ["H₂"], "about": "Plane-wave PAW DFT, with waves that fade out about a cutoff of 510 eV and end at 561, the one k-point (¼, ¼, ¼) and 0.01 eV of Gaussian smearing. A learned potential proposed each route, and r²SCAN and HSE06 each relaxed its ends and its elastic band, unless a member's note says otherwise. The other hybrids are single points on HSE06's path, and the other functionals on r²SCAN's. Each member has its own lowest route, so the partner atoms can differ, as well as what the series changes. A route has a start and an end. Each is this route's own local minimum, with the reactants or the products side by side, and their lowest form can lie well under it. A site alone was relaxed once from the clean stack's structure, with no search for lower forms. Against 10 measured activation energies of H₂'s reaction with dangling bonds and of the H's loss, with zero-point terms, HSE06 was 0.35 eV off on average (16% of their size). That missed our marks, but beat predicting no change between like cases. The others' mean misses were: HISS 0.36 eV (17%), r²SCAN 0.39 eV (18%). At the Si and Ge of a channel, its barriers counted from H₂ in the gas were on average 0.33 eV too low (21%), and its energies to free an H atom 0.48 eV too high (18%). Some of the measured barriers count from H₂ dissolved in the oxide, which could move that first error by 0.1 eV (6%) either way. Those are all in Si, SiGe, SiC or SiO₂, and no other material's, passivant's or step's energy was checked. On Al₂O₃ on GaN(0001): The disorder of so small a cell leaves a built-in field of about 0.9 V/nm in the film, in HSE06, which shifts its levels with depth. The Al₂O₃ has partly ordered, following the crystal, with its O in five planes, so it is no true glass, though its band edges are taken as the glass's."}], "members": [{"member": "H that leaves", "note": "The step is H in the O vacancy → the vacancy + H on a nearby anion, in a cell of charge +1.", "HSE06": 1.47, "HISS": 1.55, "r²SCAN": 1.67}, {"member": "H₂", "note": "The step is the O vacancy + H₂ → 2 H on its cations. In r²SCAN another route's start, with the reactants placed otherwise, lies 0.15 eV under this one's, so the barrier from there is that much higher.", "HSE06": -1.48, "HISS": -1.52, "r²SCAN": -1.66, "r²SCAN+rVV10": -1.67, "RPBE": -1.78}, {"member": "a proton that strips its H", "note": "The step is H in the O vacancy + H on a nearby anion → the vacancy + H₂, in a cell of charge +2.", "HSE06": -0.41, "HISS": -0.55, "r²SCAN": -0.45}], "agreement": {"margin": 0.05, "all methods": {"on_each_member's_sign": {"agree": 3, "disagree": 0}, "on_each_pair's_order": {"agree": 3, "disagree": 0}}, "HISS against HSE06": {"on_each_member's_sign": {"agree": 3, "disagree": 0}, "on_each_pair's_order": {"agree": 3, "disagree": 0}, "mean_difference": -0.0333, "mean_absolute_difference_as_percent_of_the_mean_size": 7.7, "mean_absolute_difference_in_changes_between_members_as_percent_of_their_mean_size": 7.5}, "r²SCAN against HSE06": {"on_each_member's_sign": {"agree": 3, "disagree": 0}, "on_each_pair's_order": {"agree": 3, "disagree": 0}, "mean_difference": -0.00667, "mean_absolute_difference_as_percent_of_the_mean_size": 12.5, "mean_absolute_difference_in_changes_between_members_as_percent_of_their_mean_size": 12.9}}}]}